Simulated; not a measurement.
{"formula": "Cs2Ni(NO3)4", "space_group": "P-1", "property": "infrared spectrum", "method": {"name": "r²SCAN+U (U = 2.4 eV on Ni), from the harmonic vibrations at Γ and the Born charges, with those charges from Berry phases, and with the electronic permittivity in HSE06", "program": "dft", "known_error": "In our tests of r²SCAN on 200 measured infrared and Raman lines of 41 crystals, half of the frequencies were within 1.6% and nine in ten within 7%, soft ones worst, but no intensity was compared with a measurement; none of those tests was on a magnet."}, "notes": ["In our tests HSE06's electronic permittivity was 5% below the measured one in MnO, and 7 to 25% below PBEsol+U's in four oxides.", "By symmetry, the optical modes are 57Ag, seen in Raman spectra alone; and 54Au, seen in infrared spectra alone.", "Only a few kinds of bond are examined in naming a mode's motion, so it may also stretch others.", "The lines are at their harmonic, transverse frequencies. Stability away from Γ wasn't calculated. Intensities are areas, averaged over directions and for a mole of the formula as it's written. A relative one has the largest as 100, and is null where symmetry forbids the line. Only the main shares of the kinetic energy are given.", "The remaining notes are on the crystal's structure and ground state.", "In our tests on oxides of divalent Mn or Ni, the gap in r²SCAN with a U was mostly too narrow, by up to 1.8 eV.", "r²SCAN+U can choose the wrong magnetic order, or give one to a crystal that really has none."], "caution": "Some of these results are doubtful; see the notes after them.", "structure": {"cell": {"a": 6.262, "b": 7.762, "c": 13.317, "alpha": 88.46, "beta": 78.64, "gamma": 72.3}, "sites": [["Cs", "2i", 0.159, 0.2208, 0.0966], ["Cs", "2i", 0.3502, 0.2973, 0.4208], ["Ni", "2i", 0.4392, 0.7645, 0.2356], ["N", "2i", 0.0053, 0.8731, 0.3766], ["N", "2i", 0.242, 0.4661, 0.7052], ["N", "2i", 0.3068, 0.6525, 0.0935], ["N", "2i", 0.3157, 0.9609, 0.8102], ["O", "2i", 0.0708, 0.7129, 0.4007], ["O", "2i", 0.0946, 0.5854, 0.6749], ["O", "2i", 0.129, 0.9302, 0.3024], ["O", "2i", 0.1755, 0.0188, 0.5785], ["O", "2i", 0.1809, 0.0669, 0.878], ["O", "2i", 0.2295, 0.4242, 0.7982], ["O", "2i", 0.2452, 0.5998, 0.0221], ["O", "2i", 0.3088, 0.8061, 0.7962], ["O", "2i", 0.3052, 0.5753, 0.1784], ["O", "2i", 0.3803, 0.7904, 0.0871], ["O", "2i", 0.4256, 0.3752, 0.6442], ["O", "2i", 0.476, 0.0086, 0.7505]], "relaxed_in": "r²SCAN+U (U = 2.4 eV on Ni)", "starting_structure": "a calculated one from the Materials Project"}, "values": {"infrared_active_lines": 54, "strongest_line_cm-1": 1327, "its_intensity_km_per_mol": 1342, "total_intensity_km_per_mol": 7354, "highest_polar_longitudinal_frequency_cm-1": 1565, "lines": [{"frequency_cm-1": 28, "symmetry": "Ag", "relative_intensity": null, "raman_active": true, "kinetic_energy": "O 42%, Cs 35%"}, {"frequency_cm-1": 31, "symmetry": "Ag", "relative_intensity": null, "raman_active": true, "kinetic_energy": "Cs 40%, O 38%"}, {"frequency_cm-1": 35, "symmetry": "Au", "relative_intensity": 0, "raman_active": false, "kinetic_energy": "Cs 74%, O 21%"}, {"frequency_cm-1": 38, "symmetry": "Ag", "relative_intensity": null, "raman_active": true, "kinetic_energy": "Cs 62%, O 32%"}, {"frequency_cm-1": 39, "symmetry": "Au", "relative_intensity": 0, "raman_active": false, "kinetic_energy": "Cs 75%, O 22%"}, {"frequency_cm-1": 45, "symmetry": "Ag", "relative_intensity": null, "raman_active": true, "kinetic_energy": "Cs 89%"}, {"frequency_cm-1": 46, "symmetry": "Au", "relative_intensity": 1, "raman_active": false, "kinetic_energy": "O 49%, Cs 38%"}, {"frequency_cm-1": 48, "symmetry": "Ag", "relative_intensity": null, "raman_active": true, "kinetic_energy": "Cs 41%, O 40%"}, {"frequency_cm-1": 52, "symmetry": "Ag", "relative_intensity": null, "raman_active": true, "kinetic_energy": "O 46%, Cs 40%"}, {"frequency_cm-1": 55, "symmetry": "Ag", "relative_intensity": null, "raman_active": true, "kinetic_energy": "Cs 74%, O 18%"}, {"frequency_cm-1": 58, "symmetry": "Au", "relative_intensity": 0, "raman_active": false, "kinetic_energy": "O 58%, Cs 26%"}, {"frequency_cm-1": 60, "symmetry": "Ag", "relative_intensity": null, "raman_active": true, "kinetic_energy": "O 55%, Ni 17%, Cs 17%"}, {"frequency_cm-1": 60, "symmetry": "Ag", "relative_intensity": null, "raman_active": true, "kinetic_energy": "Cs 58%, O 34%"}, {"frequency_cm-1": 61, "symmetry": "Au", "relative_intensity": 0, "raman_active": false, "kinetic_energy": "O 47%, Cs 38%"}, {"frequency_cm-1": 67, "symmetry": "Au", "relative_intensity": 2, "raman_active": false, "kinetic_energy": "Cs 50%, O 36%"}, {"frequency_cm-1": 70, "symmetry": "Au", "relative_intensity": 1, "raman_active": false, "kinetic_energy": "O 65%, Cs 18%"}, {"frequency_cm-1": 71, "symmetry": "Ag", "relative_intensity": null, "raman_active": true, "kinetic_energy": "O 46%, Cs 43%"}, {"frequency_cm-1": 73, "symmetry": "Au", "relative_intensity": 1, "raman_active": false, "kinetic_energy": "O 48%, Cs 35%"}, {"frequency_cm-1": 76, "symmetry": "Ag", "relative_intensity": null, "raman_active": true, "kinetic_energy": "O 55%, Cs 32%"}, {"frequency_cm-1": 79, "symmetry": "Au", "relative_intensity": 1, "raman_active": false, "kinetic_energy": "O 69%, Cs 20%"}, {"frequency_cm-1": 81, "symmetry": "Ag", "relative_intensity": null, "raman_active": true, "kinetic_energy": "O 77%, Cs 15%", "motion": "turns NO₃ groups"}, {"frequency_cm-1": 82, "symmetry": "Au", "relative_intensity": 0, "raman_active": false, "kinetic_energy": "O 83%", "motion": "turns NO₃ groups"}, {"frequency_cm-1": 82, "symmetry": "Ag", "relative_intensity": null, "raman_active": true, "kinetic_energy": "O 80%", "motion": "shifts NO₃ groups"}, {"frequency_cm-1": 87, "symmetry": "Ag", "relative_intensity": null, "raman_active": true, "kinetic_energy": "O 76%"}, {"frequency_cm-1": 88, "symmetry": "Au", "relative_intensity": 0, "raman_active": false, "kinetic_energy": "O 75%"}, {"frequency_cm-1": 94, "symmetry": "Au", "relative_intensity": 0, "raman_active": false, "kinetic_energy": "O 59%, Cs 22%"}, {"frequency_cm-1": 96, "symmetry": "Ag", "relative_intensity": null, "raman_active": true, "kinetic_energy": "O 68%, Cs 18%"}, {"frequency_cm-1": 98, "symmetry": "Au", "relative_intensity": 0, "raman_active": false, "kinetic_energy": "O 78%", "motion": "shifts NO₃ groups"}, {"frequency_cm-1": 102, "symmetry": "Ag", "relative_intensity": null, "raman_active": true, "kinetic_energy": "O 77%, N 15%", "motion": "shifts NO₃ groups"}, {"frequency_cm-1": 102, "symmetry": "Au", "relative_intensity": 0, "raman_active": false, "kinetic_energy": "O 67%, Cs 18%", "motion": "shifts NO₃ groups"}, {"frequency_cm-1": 114, "symmetry": "Ag", "relative_intensity": null, "raman_active": true, "kinetic_energy": "O 85%"}, {"frequency_cm-1": 117, "symmetry": "Au", "relative_intensity": 0, "raman_active": false, "kinetic_energy": "O 81%", "motion": "shifts NO₃ groups"}, {"frequency_cm-1": 118, "symmetry": "Ag", "relative_intensity": null, "raman_active": true, "kinetic_energy": "O 78%"}, {"frequency_cm-1": 119, "symmetry": "Au", "relative_intensity": 3, "raman_active": false, "kinetic_energy": "O 78%"}, {"frequency_cm-1": 123, "symmetry": "Ag", "relative_intensity": null, "raman_active": true, "kinetic_energy": "O 79%"}, {"frequency_cm-1": 126, "symmetry": "Au", "relative_intensity": 0, "raman_active": false, "kinetic_energy": "O 86%", "motion": "turns NO₃ groups"}, {"frequency_cm-1": 131, "symmetry": "Ag", "relative_intensity": null, "raman_active": true, "kinetic_energy": "O 85%"}, {"frequency_cm-1": 137, "symmetry": "Au", "relative_intensity": 0, "raman_active": false, "kinetic_energy": "O 83%"}, {"frequency_cm-1": 138, "symmetry": "Ag", "relative_intensity": null, "raman_active": true, "kinetic_energy": "O 84%"}, {"frequency_cm-1": 145, "symmetry": "Ag", "relative_intensity": null, "raman_active": true, "kinetic_energy": "O 91%", "motion": "turns NO₃ groups"}, {"frequency_cm-1": 146, "symmetry": "Au", "relative_intensity": 0, "raman_active": false, "kinetic_energy": "O 90%", "motion": "turns NO₃ groups"}, {"frequency_cm-1": 161, "symmetry": "Ag", "relative_intensity": null, "raman_active": true, "kinetic_energy": "O 99%", "motion": "turns NO₃ groups"}, {"frequency_cm-1": 161, "symmetry": "Au", "relative_intensity": 0, "raman_active": false, "kinetic_energy": "O 91%", "motion": "turns NO₃ groups"}, {"frequency_cm-1": 166, "symmetry": "Au", "relative_intensity": 0, "raman_active": false, "kinetic_energy": "O 87%", "motion": "turns NO₃ groups"}, {"frequency_cm-1": 168, "symmetry": "Ag", "relative_intensity": null, "raman_active": true, "kinetic_energy": "O 80%", "motion": "turns NO₃ groups"}, {"frequency_cm-1": 173, "symmetry": "Ag", "relative_intensity": null, "raman_active": true, "kinetic_energy": "O 86%", "motion": "shifts NO₃ groups"}, {"frequency_cm-1": 174, "symmetry": "Au", "relative_intensity": 0, "raman_active": false, "kinetic_energy": "O 87%", "motion": "shifts NO₃ groups"}, {"frequency_cm-1": 206, "symmetry": "Au", "relative_intensity": 0, "raman_active": false, "kinetic_energy": "O 92%", "motion": "turns NO₃ groups"}, {"frequency_cm-1": 206, "symmetry": "Ag", "relative_intensity": null, "raman_active": true, "kinetic_energy": "O 92%", "motion": "turns NO₃ groups"}, {"frequency_cm-1": 212, "symmetry": "Au", "relative_intensity": 0, "raman_active": false, "kinetic_energy": "O 93%", "motion": "turns NO₃ groups"}, {"frequency_cm-1": 215, "symmetry": "Ag", "relative_intensity": null, "raman_active": true, "kinetic_energy": "O 95%", "motion": "turns NO₃ groups"}, {"frequency_cm-1": 224, "symmetry": "Au", "relative_intensity": 0, "raman_active": false, "kinetic_energy": "O 82%"}, {"frequency_cm-1": 225, "symmetry": "Ag", "relative_intensity": null, "raman_active": true, "kinetic_energy": "O 83%", "motion": "turns NO₃ groups"}, {"frequency_cm-1": 234, "symmetry": "Ag", "relative_intensity": null, "raman_active": true, "kinetic_energy": "O 92%", "motion": "turns NO₃ groups"}, {"frequency_cm-1": 234, "symmetry": "Au", "relative_intensity": 0, "raman_active": false, "kinetic_energy": "O 92%", "motion": "turns NO₃ groups"}, {"frequency_cm-1": 254, "symmetry": "Au", "relative_intensity": 0, "raman_active": false, "kinetic_energy": "O 74%, N 18%", "motion": "shifts NO₃ groups"}, {"frequency_cm-1": 254, "symmetry": "Ag", "relative_intensity": null, "raman_active": true, "kinetic_energy": "O 74%, N 17%", "motion": "shifts NO₃ groups"}, {"frequency_cm-1": 276, "symmetry": "Au", "relative_intensity": 5, "raman_active": false, "kinetic_energy": "O 53%, Ni 40%", "motion": "stretches Ni–O"}, {"frequency_cm-1": 280, "symmetry": "Ag", "relative_intensity": null, "raman_active": true, "kinetic_energy": "O 54%, Ni 39%", "motion": "stretches Ni–O"}, {"frequency_cm-1": 319, "symmetry": "Au", "relative_intensity": 7, "raman_active": false, "kinetic_energy": "Ni 50%, O 44%", "motion": "stretches Ni–O"}, {"frequency_cm-1": 319, "symmetry": "Ag", "relative_intensity": null, "raman_active": true, "kinetic_energy": "Ni 52%, O 43%", "motion": "stretches Ni–O"}, {"frequency_cm-1": 321, "symmetry": "Au", "relative_intensity": 13, "raman_active": false, "kinetic_energy": "Ni 62%, O 32%", "motion": "stretches Ni–O"}, {"frequency_cm-1": 323, "symmetry": "Ag", "relative_intensity": null, "raman_active": true, "kinetic_energy": "Ni 62%, O 32%", "motion": "stretches Ni–O"}, {"frequency_cm-1": 705, "symmetry": "Ag", "relative_intensity": null, "raman_active": true, "kinetic_energy": "O 96%", "motion": "bends NO₃ groups"}, {"frequency_cm-1": 705, "symmetry": "Au", "relative_intensity": 0, "raman_active": false, "kinetic_energy": "O 95%", "motion": "bends NO₃ groups"}, {"frequency_cm-1": 706, "symmetry": "Ag", "relative_intensity": null, "raman_active": true, "kinetic_energy": "O 95%", "motion": "bends NO₃ groups"}, {"frequency_cm-1": 706, "symmetry": "Au", "relative_intensity": 0, "raman_active": false, "kinetic_energy": "O 96%", "motion": "bends NO₃ groups"}, {"frequency_cm-1": 717, "symmetry": "Ag", "relative_intensity": null, "raman_active": true, "kinetic_energy": "O 94%", "motion": "bends NO₃ groups"}, {"frequency_cm-1": 717, "symmetry": "Au", "relative_intensity": 0, "raman_active": false, "kinetic_energy": "O 94%", "motion": "bends NO₃ groups"}, {"frequency_cm-1": 728, "symmetry": "Au", "relative_intensity": 0, "raman_active": false, "kinetic_energy": "O 94%", "motion": "bends NO₃ groups"}, {"frequency_cm-1": 728, "symmetry": "Ag", "relative_intensity": null, "raman_active": true, "kinetic_energy": "O 94%", "motion": "bends NO₃ groups"}, {"frequency_cm-1": 750, "symmetry": "Au", "relative_intensity": 0, "raman_active": false, "kinetic_energy": "O 94%", "motion": "bends NO₃ groups"}, {"frequency_cm-1": 750, "symmetry": "Ag", "relative_intensity": null, "raman_active": true, "kinetic_energy": "O 94%", "motion": "bends NO₃ groups"}, {"frequency_cm-1": 764, "symmetry": "Au", "relative_intensity": 2, "raman_active": false, "kinetic_energy": "O 92%", "motion": "bends NO₃ groups"}, {"frequency_cm-1": 765, "symmetry": "Ag", "relative_intensity": null, "raman_active": true, "kinetic_energy": "O 92%", "motion": "bends NO₃ groups"}, {"frequency_cm-1": 765, "symmetry": "Ag", "relative_intensity": null, "raman_active": true, "kinetic_energy": "O 93%", "motion": "bends NO₃ groups"}, {"frequency_cm-1": 765, "symmetry": "Au", "relative_intensity": 1, "raman_active": false, "kinetic_energy": "O 93%", "motion": "bends NO₃ groups"}, {"frequency_cm-1": 773, "symmetry": "Au", "relative_intensity": 0, "raman_active": false, "kinetic_energy": "O 93%", "motion": "bends NO₃ groups"}, {"frequency_cm-1": 773, "symmetry": "Ag", "relative_intensity": null, "raman_active": true, "kinetic_energy": "O 93%", "motion": "bends NO₃ groups"}, {"frequency_cm-1": 804, "symmetry": "Au", "relative_intensity": 2, "raman_active": false, "kinetic_energy": "N 76%, O 24%", "motion": "bends NO₃ groups"}, {"frequency_cm-1": 804, "symmetry": "Ag", "relative_intensity": null, "raman_active": true, "kinetic_energy": "N 77%, O 23%", "motion": "bends NO₃ groups"}, {"frequency_cm-1": 804, "symmetry": "Au", "relative_intensity": 2, "raman_active": false, "kinetic_energy": "N 77%, O 23%", "motion": "bends NO₃ groups"}, {"frequency_cm-1": 805, "symmetry": "Ag", "relative_intensity": null, "raman_active": true, "kinetic_energy": "N 76%, O 24%", "motion": "bends NO₃ groups"}, {"frequency_cm-1": 808, "symmetry": "Au", "relative_intensity": 2, "raman_active": false, "kinetic_energy": "N 77%, O 23%", "motion": "bends NO₃ groups"}, {"frequency_cm-1": 809, "symmetry": "Ag", "relative_intensity": null, "raman_active": true, "kinetic_energy": "N 77%, O 23%", "motion": "bends NO₃ groups"}, {"frequency_cm-1": 814, "symmetry": "Au", "relative_intensity": 0, "raman_active": false, "kinetic_energy": "N 77%, O 23%", "motion": "bends NO₃ groups"}, {"frequency_cm-1": 815, "symmetry": "Ag", "relative_intensity": null, "raman_active": true, "kinetic_energy": "N 77%, O 23%", "motion": "bends NO₃ groups"}, {"frequency_cm-1": 1052, "symmetry": "Ag", "relative_intensity": null, "raman_active": true, "kinetic_energy": "O 96%", "motion": "stretches N–O symmetrically"}, {"frequency_cm-1": 1052, "symmetry": "Au", "relative_intensity": 3, "raman_active": false, "kinetic_energy": "O 96%", "motion": "stretches N–O symmetrically"}, {"frequency_cm-1": 1054, "symmetry": "Ag", "relative_intensity": null, "raman_active": true, "kinetic_energy": "O 96%", "motion": "stretches N–O symmetrically"}, {"frequency_cm-1": 1055, "symmetry": "Au", "relative_intensity": 4, "raman_active": false, "kinetic_energy": "O 96%", "motion": "stretches N–O symmetrically"}, {"frequency_cm-1": 1056, "symmetry": "Au", "relative_intensity": 13, "raman_active": false, "kinetic_energy": "O 93%", "motion": "stretches N–O"}, {"frequency_cm-1": 1058, "symmetry": "Ag", "relative_intensity": null, "raman_active": true, "kinetic_energy": "O 93%", "motion": "stretches N–O"}, {"frequency_cm-1": 1066, "symmetry": "Ag", "relative_intensity": null, "raman_active": true, "kinetic_energy": "O 95%", "motion": "stretches N–O"}, {"frequency_cm-1": 1066, "symmetry": "Au", "relative_intensity": 1, "raman_active": false, "kinetic_energy": "O 95%", "motion": "stretches N–O"}, {"frequency_cm-1": 1300, "symmetry": "Ag", "relative_intensity": null, "raman_active": true, "kinetic_energy": "N 69%, O 31%", "motion": "stretches N–O antisymmetrically"}, {"frequency_cm-1": 1301, "symmetry": "Au", "relative_intensity": 29, "raman_active": false, "kinetic_energy": "N 70%, O 30%", "motion": "stretches N–O antisymmetrically"}, {"frequency_cm-1": 1306, "symmetry": "Au", "relative_intensity": 82, "raman_active": false, "kinetic_energy": "N 68%, O 32%", "motion": "stretches N–O antisymmetrically"}, {"frequency_cm-1": 1308, "symmetry": "Ag", "relative_intensity": null, "raman_active": true, "kinetic_energy": "N 69%, O 31%", "motion": "stretches N–O antisymmetrically"}, {"frequency_cm-1": 1327, "symmetry": "Au", "relative_intensity": 100, "raman_active": false, "kinetic_energy": "N 67%, O 33%", "motion": "stretches N–O antisymmetrically"}, {"frequency_cm-1": 1330, "symmetry": "Ag", "relative_intensity": null, "raman_active": true, "kinetic_energy": "N 65%, O 35%", "motion": "stretches N–O antisymmetrically"}, {"frequency_cm-1": 1337, "symmetry": "Au", "relative_intensity": 24, "raman_active": false, "kinetic_energy": "N 66%, O 34%", "motion": "stretches N–O antisymmetrically"}, {"frequency_cm-1": 1353, "symmetry": "Ag", "relative_intensity": null, "raman_active": true, "kinetic_energy": "N 68%, O 32%", "motion": "stretches N–O antisymmetrically"}, {"frequency_cm-1": 1472, "symmetry": "Au", "relative_intensity": 26, "raman_active": false, "kinetic_energy": "N 70%, O 30%", "motion": "stretches N–O antisymmetrically"}, {"frequency_cm-1": 1474, "symmetry": "Ag", "relative_intensity": null, "raman_active": true, "kinetic_energy": "N 70%, O 30%", "motion": "stretches N–O antisymmetrically"}, {"frequency_cm-1": 1489, "symmetry": "Au", "relative_intensity": 94, "raman_active": false, "kinetic_energy": "N 70%, O 30%", "motion": "stretches N–O antisymmetrically"}, {"frequency_cm-1": 1495, "symmetry": "Ag", "relative_intensity": null, "raman_active": true, "kinetic_energy": "N 70%, O 30%", "motion": "stretches N–O antisymmetrically"}, {"frequency_cm-1": 1533, "symmetry": "Au", "relative_intensity": 94, "raman_active": false, "kinetic_energy": "N 69%, O 31%", "motion": "stretches N–O antisymmetrically"}, {"frequency_cm-1": 1538, "symmetry": "Ag", "relative_intensity": null, "raman_active": true, "kinetic_energy": "N 69%, O 31%", "motion": "stretches N–O antisymmetrically"}, {"frequency_cm-1": 1542, "symmetry": "Ag", "relative_intensity": null, "raman_active": true, "kinetic_energy": "N 69%, O 31%", "motion": "stretches N–O antisymmetrically"}, {"frequency_cm-1": 1544, "symmetry": "Au", "relative_intensity": 23, "raman_active": false, "kinetic_energy": "N 69%, O 31%", "motion": "stretches N–O antisymmetrically"}]}, "ground_state": {"method": "r²SCAN+U", "program": "dft", "energy_above_hull_meV_per_atom": 0, "magnetic_order": "ferromagnetic", "kind_of_order_is_decided_in_this_method": false}, "notes_on_the_results": {"notes": ["The second strongest line, at 1489 cm⁻¹, is 94% as strong as the strongest, so a small error could make them change places.", "The Born charges, as means over directions and each element's atoms, are 1.39 for Cs, 1.83 for Ni, 1.85 for N and −1.00 for O. A line's dipole needn't follow from the mean Born charges, since their principal values run from 1.42 to 2.28 for Ni, from 0.22 to 3.12 for N and from −2.16 to −0.29 for O.", "The remaining notes are on the crystal's structure and ground state.", "The magnetic order is undecided, since the lowest states are too close to rank with confidence."]}, "run_times": {"this_property": ["r²SCAN+U finite-difference Γ-point phonons with their ground state (38 atoms, 18 k-points, spin-polarised): 51 min on 16 vCPUs (Intel Xeon).", "r²SCAN+U single point with Berry-phase polarisation, 115 runs (38 atoms, 24 k-points, spin-polarised): 25 to 95 s each on 16 vCPUs, summing to 89 min.", "HSE06 single point (38 atoms, 6 k-points, spin-polarised): 43 s on 16 vCPUs (Intel Xeon).", "HSE06 DFPT permittivity and Born charges with their ground state (38 atoms, 6 k-points, further k-points of its own for the field's response, spin-polarised): 7.9 min on 32 vCPUs (Intel Xeon).", "Together these used 42 vCPU-hours."]}}